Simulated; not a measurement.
{"formula": "YIr3Cu2", "space_group": "P6/mmm", "property": "Mössbauer parameters", "of": {"nucleus": "193Ir"}, "method": {"name": "r²SCAN", "program": "dft", "known_error": "These runs use the DFT code's usual PAW data, as the ground state did."}, "notes": ["The hyperfine field rests on the calculated magnetic order, leaves out its orbital and dipolar parts, which can be as large, and isn't given as a value. It has hardly been tested at this nucleus, and may be several times off.", "Spin–orbit coupling is left out, which can move the gradients at and beside Ir. In our tests it moved some heavy elements' by next to nothing, and Bi's in Bi₂Se₃ by over half.", "The gradients are those of the magnetic state, whose order, uneven filling of the orbitals or slight distortion can give a site a gradient or an asymmetry that the structure's symmetry forbids."], "caution": "The crystal's structure or ground state is in some doubt; see the notes after the results.", "values": {"sites": {"Ir": {"isomer_shift_mm_per_s": 0.94, "quadrupole_splitting_mm_per_s": -3.69, "Vzz_1e21_V_per_m2": -23.9, "asymmetry": 0.11, "Vzz_axis": "at right angles to c", "contact_hyperfine_field_T": null}}}, "structure": {"cell": {"a": 5.251, "c": 4.044}, "sites": [["Y", "1a", 0, 0, 0], ["Ir", "3g", 0.5, 0, 0.5], ["Cu", "2c", "1/3", "2/3", 0]], "relaxed_in": "r²SCAN", "starting_structure": "a calculated one from the Alexandria database"}, "ground_state": {"method": "r²SCAN", "program": "dft", "energy_above_hull_meV_per_atom": 107, "magnetic_order": "antiferromagnetic", "kind_of_order_is_decided_in_this_method": false}, "notes_on_the_results": {"notes": ["The parameters are for atoms at rest. Velocities are for the γ ray of 73 keV. The splitting has the sign of eQVzz, for the ground level's tabulated quadrupole moment Q of +751 mb (Stone, IAEA, INDC(NDS)-0833, 2021).", "At Ir the calculation gives a contact hyperfine field of size 5.2 T.", "By Löwdin's projections in the DFT code, Ir's d orbitals hold 8.08 electrons, and dxy + dx²−y² − (dxz + dyz)/2 − dz² is +0.31, with z along the axis of Vzz. These counts move charge from anions to cations, so they compare only between sites with like neighbours, and to about 0.03 electron. A positive imbalance makes Vzz more positive, but uneven p orbitals, which aren't counted, often outweigh it.", "The isomer shift is against Ir metal, from the density at the nucleus by a straight line that is fitted to the measured shifts of 7 sites. So few sites make the known error itself unsure, and five of them are complex ions, which we calculated in salts of our own choice.", "The remaining notes are on the crystal's structure and ground state.", "The magnetic order is undecided, since the lowest states are too close to rank with confidence. Only some starts reach its moments, and DFT often gives such a metal moments that the real one lacks, so this one's may not be real.", "The moments vanish in a run with spin–orbit coupling, so the magnetic order that is given may exist only without it."]}, "run_times": {"this_property": ["r²SCAN single point with electric field gradients (12 atoms, 1,152 k-points, spin-polarised): 2.4 min on 4 vCPUs (Intel Xeon).", "r²SCAN single point with electric field gradients on a coarser k-mesh as a check (12 atoms, 600 k-points, spin-polarised): 3.4 min on 4 vCPUs (Intel Xeon).", "r²SCAN single point (12 atoms, 600 k-points, spin-polarised): 14 s on 16 vCPUs (AMD EPYC).", "Together these used 27 vCPU-minutes."]}}